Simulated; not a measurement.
{"formula": "BaLaAgO3", "space_group": "P2_1/m", "property": "spin–orbit splittings at the band edges", "method": {"name": "r²SCAN with spin–orbit coupling", "program": "dft", "known_error": "In our tests on 11 semiconductors with no atom heavier than tellurium, r²SCAN's split-off energies were typically 5% under the measured ones (in Carrier and Wei, arXiv:cond-mat/0403409), while its gaps are usually too narrow, and its spin splittings have had only one test against measurement (Sakano et al., arXiv:1205.3005)."}, "notes": ["The bands, and so the gap, were made self-consistent with spin–orbit coupling, with no atom moved.", "The crystal has an inversion, which with time reversal keeps every level twofold, so no band's spins are split.", "Coordinates of k are in the reciprocal axes of the conventional cell.", "The remaining notes are on the crystal's structure and ground state.", "r²SCAN puts Cu's and Ag's filled d levels too high, so such a compound's gap is typically 0.8 to 1.5 eV too narrow, and can close."], "structure": {"cell": {"a": 7, "b": 3.85, "c": 9.408, "beta": 104.71}, "sites": [["Ag", "2e", 0.2066, 0.25, 0.0036], ["Ba", "2e", 0.4658, 0.25, 0.6853], ["La", "2e", 0.0314, 0.25, 0.3339], ["O", "2e", 0.151, 0.25, 0.7802], ["O", "2e", 0.299, 0.25, 0.2274], ["O", "2e", 0.799, 0.25, 0.5005]], "relaxed_in": "r²SCAN", "starting_structure": "a calculated one from the Alexandria database"}, "values": {"r²SCAN_gap_without_the_coupling_eV": 3.14, "r²SCAN_gap_with_the_coupling_eV": 3.1, "valence_top_at": "near k = (0.5, 0.48, 0)", "conduction_bottom_at": "Γ", "valence_spin_splitting_meV": 0, "valence_spin_splitting_coefficient_α_eV_Å": 0, "conduction_spin_splitting_meV": 0, "conduction_spin_splitting_coefficient_α_eV_Å": 0}, "ground_state": {"method": "r²SCAN", "program": "dft", "energy_above_hull_meV_per_atom": 47, "magnetic_order": "none"}, "notes_on_the_results": {"notes": ["Without the coupling, neither edge is a threefold level that lies clear of the other bands, so no split-off energy is given."]}, "run_times": {"this_property": ["r²SCAN+SOC single point with band energies (12 atoms, 36 k-points, with a search for the band edges over many further k-points): 15 s on 16 vCPUs (AMD EPYC)."]}}